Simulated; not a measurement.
{"formula": "SrCa2Pt9", "space_group": "R-3m", "property": "electric field gradients and quadrupole couplings", "method": {"name": "r²SCAN", "program": "dft", "known_error": "These runs use's own PAW data, which differ from the ground state's."}, "notes": ["The gradients are for atoms at rest. Vzz is the tensor's principal value of largest size. A coupling is the size of eQVzz/h, for the isotope's tabulated quadrupole moment Q (Stone, IAEA, INDC(NDS)-0833, 2021). A site's number counts its element's sites in the structure's order.", "Spin–orbit coupling is left out, which can move the gradients at and beside Pt. In our tests it moved some heavy elements' by next to nothing, and Bi's in Bi₂Se₃ by over half."], "caution": "Some of these results are doubtful; see the notes after them.", "values": {"sites": {"Sr": {"Vzz_1e21_V_per_m2": 8.08, "asymmetry": 0.0, "isotope": "87Sr", "quadrupole_coupling_size_MHz": 59.6, "highest_NQR_line_MHz": 9.93}, "Ca": {"Vzz_1e21_V_per_m2": 0.35, "asymmetry": 0.0, "isotope": "43Ca", "quadrupole_coupling_size_MHz": 0.342, "highest_NQR_line_MHz": 0.073}, "Pt1": {"Vzz_1e21_V_per_m2": -22.3, "asymmetry": 0.0, "Vzz_axis": "along c"}, "Pt2": {"Vzz_1e21_V_per_m2": -12.9, "asymmetry": 0.0, "Vzz_axis": "along c"}, "Pt3": {"Vzz_1e21_V_per_m2": -18.9, "asymmetry": 0.6, "Vzz_axis": "at 38° to its shortest bond (to Pt)"}}}, "structure": {"cell": {"a": 5.416, "c": 26.389}, "sites": [["Sr", "3a", 0, 0, 0], ["Ca", "6c", 0, 0, 0.1415], ["Pt", "3b", 0, 0, 0.5], ["Pt", "6c", 0, 0, 0.3318], ["Pt", "18h", 0.1653, 0.8347, 0.2487]], "relaxed_in": "r²SCAN", "starting_structure": "a calculated one from the Open Quantum Materials Database"}, "ground_state": {"method": "r²SCAN", "program": "dft", "energy_above_hull_meV_per_atom": 0, "magnetic_order": "none"}, "notes_on_the_results": {"notes": ["By Löwdin's projections in the DFT code, Pt1's d orbitals hold 8.96 electrons, and dxy + dx²−y² − (dxz + dyz)/2 − dz² is +0.23, with z along the axis of Vzz; Pt2's d orbitals hold 9.07 electrons, and dxy + dx²−y² − (dxz + dyz)/2 − dz² is +0.23, with z along the axis of Vzz; Pt3's d orbitals hold 8.99 electrons, and dxy + dx²−y² − (dxz + dyz)/2 − dz² is +0.20, with z along the axis of Vzz. These counts move charge from anions to cations, so they compare only between sites with like neighbours, and to about 0.03 electron. A positive imbalance makes Vzz more positive, but uneven p orbitals, which aren't counted, often outweigh it.", "The gradient at Pt1, Pt2 and Pt3 is what is left of large parts that cancel.", "At Sr and Ca, a coarser mesh of k-points may change the gradient by up to a quarter, or by 0.04 × 10²¹ V/m² where it is small.", "We haven't compared a gradient at Pt1, Pt2 and Pt3 with measurement, so the known error doesn't cover it."]}, "run_times": {"this_property": ["r²SCAN single point with electric field gradients (12 atoms, 864 k-points): 78 s on 4 vCPUs (Intel Xeon).", "r²SCAN single point with electric field gradients on a coarser k-mesh as a check (12 atoms, 500 k-points): 36 s on 4 vCPUs (Intel Xeon).", "r²SCAN single point (12 atoms, 500 k-points): 35 s on 4 vCPUs (AMD EPYC).", "Together these used 9.9 vCPU-minutes."]}}